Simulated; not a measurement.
{"formula": "Ba2CoRuO6", "space_group": "I4/mmm", "property": "Mössbauer parameters", "of": {"nucleus": "99Ru"}, "method": {"name": "r²SCAN", "program": "dft", "known_error": "In our tests its isomer shifts missed 11 measured ones by 0.06 mm/s on average, of a range of 1.9."}, "notes": ["The parameters are for atoms at rest. Velocities are for the γ ray of 89.4 keV. They are calculated without the U, on the structure and in the magnetic order that r²SCAN+U gave. The coupling is eQVzz, for the excited level's tabulated quadrupole moment Q of +231 mb (Stone, IAEA, INDC(NDS)-0833, 2021).", "The hyperfine field rests on the calculated magnetic order, leaves out its orbital and dipolar parts, which can be as large, and isn't given as a value. In our tests on two oxides, with parallel spins, it was 0.9 and 2.9 times the measured one.", "The isomer shift is against Ru metal, from the density at the nucleus by a straight line that is fitted to the measured shifts of 11 sites. Four of those are complex ions, which we calculated in salts of our own choice. We haven't compared this nucleus's calculated couplings with measured ones.", "The gradients are those of the magnetic state, whose order, uneven filling of the orbitals or slight distortion can give a site a gradient or an asymmetry that the structure's symmetry forbids.", "The gradient at Ru depends on how its open d shell is filled, which spin–orbit coupling, left out here, can change. In our tests on four salts of Fe with nearly degenerate d orbitals, the splittings were mostly 1.6 to 3 times too large.", "The remaining notes are on the crystal's structure and ground state.", "r²SCAN+U can choose the wrong magnetic order, or give one to a crystal that really has none.", "With a U, an order of the d orbitals can distort a crystal far more than it really does."], "caution": "The crystal's structure or ground state is in some doubt; see the notes after the results.", "structure": {"cell": {"a": 5.756, "c": 7.836}, "sites": [["Ba", "4d", 0, 0.5, 0.25], ["Co", "2a", 0, 0, 0], ["Ru", "2b", 0, 0, 0.5], ["O", "4e", 0, 0, 0.2523], ["O", "8h", 0.2619, 0.2619, 0]], "relaxed_in": "r²SCAN+U (U = 2.3 eV on Co)", "starting_structure": "a calculated one from the Alexandria database"}, "values": {"sites": {"Ru": {"isomer_shift_mm_per_s": 0.07, "quadrupole_coupling_mm_per_s": 0.54, "Vzz_1e21_V_per_m2": 6.99, "asymmetry": 0.0, "Vzz_axis": "along c (towards a neighbouring O)", "contact_hyperfine_field_T": null}}}, "ground_state": {"method": "r²SCAN+U", "program": "dft", "energy_above_hull_meV_per_atom": 38, "magnetic_order": "antiferromagnetic"}, "notes_on_the_results": {"notes": ["At Ru the calculation gives a contact hyperfine field of size 39.4 T.", "By Löwdin's projections, Ru's d orbitals hold 6.00 electrons, and dxy + dx²−y² − (dxz + dyz)/2 − dz² is +0.11, with z along the axis of Vzz. These counts move charge from anions to cations, so they compare only between sites with like neighbours, and to about 0.03 electron. A positive imbalance makes Vzz more positive, but uneven p orbitals, which aren't counted, often outweigh it.", "The remaining notes are on the crystal's structure and ground state.", "The crystal's relaxation began in space group Fm-3m with 10 atoms in the primitive cell, and didn't keep that symmetry.", "The crystal lies 38 meV per atom above another structure of this formula, one from our own calculations in space group C2/m.", "Against the structure on which the magnetic orders were first compared, the lowest one's relaxation strains the crystal by up to 2.7% and shifts atoms by up to 0.06 Å.", "The electrons with a U may settle in several states, and this is the lowest that a search found in this cell.", "The crystal comes out as a metal with its U, which suits insulators: a U favours moments, and an order of charges or orbitals that would open a gap can be missed.", "The ground state leaves out spin–orbit coupling, which is strong on Ru, and can change or remove the moments, and with them the order and any gap."]}, "run_times": {"this_property": ["r²SCAN single point (20 atoms, 36 k-points, spin-polarised): 2.4 min on 4 vCPUs (Intel Xeon).", "r²SCAN single point, 2 runs (20 atoms, 150 k-points, spin-polarised): 85 to 98 s each on 16 vCPUs (AMD EPYC).", "r²SCAN single point with electric field gradients (20 atoms, 150 k-points, spin-polarised): 88 s on 16 vCPUs (AMD EPYC).", "Together these used 82 vCPU-minutes."]}}